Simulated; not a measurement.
{"formula": "Ba2Nb2O7", "space_group": "Cmc2_1", "property": "Pockels effect", "method": {"name": "r²SCAN perturbation theory for χ⁽²⁾, the Raman tensors, the Born charges and the vibrations at Γ, in a clamped cell at 0 K and at low optical frequency", "program": "The DFT code, with our own scripts for combining those by Veithen, Gonze and Ghosez's formula", "known_error": "In our tests on ten bulk crystals with gaps over 1.5 eV in r²SCAN, a main entry was typically 16% from the measured one and 0.6 to 1.3 times it, but three or four times off against films of AlN and GaN, and other entries were rougher."}, "notes": ["r is in Voigt's notation, with x, y and z along a, b and c. Symmetry gives the entries that aren't listed, and all change sign in the inverted crystal.", "Each largest value is over all polarisations of the light and directions of the field. The field's sense, which isn't given, is the one that makes r positive, and its parts' signs follow that.", "A field E changes the refractive index n by −n³rE/2.", "The remaining notes are on the crystal's structure and ground state.", "In a wide-gap oxide of Ti, V, Nb, Ta, Mo or W, the gap in r²SCAN is typically 0 to 15% below the measured edge of absorption, by our tests."], "values": {"largest_r_pm_per_V": 43.0, "largest_n3r_pm_per_V": 419, "largest_n3r_over_the_permittivity_along_the_field_pm_per_V": 6.07, "of_the_largest_r": {"light_polarised": "at θ = 44° from z and φ = 0° from x", "field": "at θ = 74° from z and φ = 0° from x", "electrons_part_pm_per_V": 1.15, "ions_part_pm_per_V": 41.8, "clamped_permittivity_along_the_field": 183.0, "vibrations_that_give_most": [{"frequency_cm-1": 73, "part_pm_per_V": 25.9, "kinetic_energy": "52% on Nb, 31% on Ba and 17% on O"}, {"frequency_cm-1": 146, "part_pm_per_V": 5.09, "kinetic_energy": "61% on O and 36% on Ba"}]}, "of_the_largest_n3r_over_the_permittivity": {"light_polarised": "at θ = 30° from z and φ = 0° from x", "field": "at θ = 9° from z and φ = 0° from x", "refractive_index": 2.124, "r_pm_per_V": 19.2, "electrons_part_pm_per_V": 1.31, "ions_part_pm_per_V": 17.9, "clamped_permittivity_along_the_field": 30.3, "vibrations_that_give_most": [{"frequency_cm-1": 42, "part_pm_per_V": 4.96, "kinetic_energy": "64% on Ba, 19% on O and 17% on Nb"}, {"frequency_cm-1": 73, "part_pm_per_V": 3.65, "kinetic_energy": "52% on Nb, 31% on Ba and 17% on O"}]}, "r_pm_per_V": {"r51": -41.4, "r33": -16.0, "r13": -6.93, "r23": -3.35, "r42": -0.93}, "electrons_parts_pm_per_V": {"r51": -0.89, "r33": -1.33, "r13": -0.84, "r23": 0.27, "r42": 0.25}, "ions_parts_pm_per_V": {"r51": -40.5, "r33": -14.7, "r13": -6.09, "r23": -3.62, "r42": -1.18}, "refractive_indices_for_light_polarised": {"along a": 2.166, "along b": 2.024, "along c": 2.11}}, "structure": {"cell": {"a": 4.018, "b": 27.277, "c": 6.019}, "sites": [["Ba", "4a", 0, 0.0514, 0], ["Ba", "4a", 0, 0.2008, 0.4276], ["Nb", "4a", 0, 0.3364, 0.451], ["Nb", "4a", 0, 0.4389, 0.9934], ["O", "4a", 0, 0.0531, 0.5242], ["O", "4a", 0, 0.1527, 0.9833], ["O", "4a", 0, 0.2873, 0.6632], ["O", "4a", 0, 0.2968, 0.2116], ["O", "4a", 0, 0.3906, 0.7828], ["O", "4a", 0, 0.403, 0.2788], ["O", "4a", 0, 0.4941, 0.7899]], "relaxed_in": "r²SCAN", "starting_structure": "a guess, made by putting other elements into another crystal's structure, and relaxing or resizing it with learned potentials"}, "ground_state": {"method": "r²SCAN", "program": "dft", "energy_above_hull_meV_per_atom": 10, "magnetic_order": "none"}, "notes_on_the_results": {"notes": ["The electrons' response keeps r²SCAN's own gap, which is about 3.3 eV on its k-mesh, though a mesh can miss the band edges. The cell is clamped, as above its acoustic resonances, so the part that a piezoelectric strain adds is left out.", "The product n³r is largest for about the same light and field as r."]}, "run_times": {"this_property": ["r²SCAN DFPT Raman tensors and χ⁽²⁾ with their ground state (22 atoms, 15 k-points, 144-point k-mesh for the density and further k-points of its own for the field's response): 2.6 min on 16 vCPUs (AMD EPYC).", "r²SCAN DFPT Γ-point phonons, permittivity and Born charges with their ground state (22 atoms, 40 k-points, further k-points of its own for the field's response): 1.8 min on 16 vCPUs (AMD EPYC).", "r²SCAN DFPT Γ-point phonons with their ground state (22 atoms, 120 k-points): 3.3 min on 16 vCPUs (AMD EPYC).", "Together these used 2.0 vCPU-hours."]}}